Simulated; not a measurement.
{"formula": "Ni2TiAl", "space_group": "Fm-3m", "property": "magnetic order and moments", "units": {"net spin moment": "μB per formula unit", "spin moment of Ni": "μB"}, "notes": ["An atom's calculated moment is the spin within a sphere whose radius is about 0.4 of its shortest bond. That isn't what is measured: in an ionic crystal it leaves out part of the ion's spin, a tenth in one test. So no difference from a measured moment is worked out.", "A ground state's magnetic order is among collinear orders.", "A ground state's net spin moment is of the spins alone.", "A ground state's spin moment of Ni is of the spin within an atomic sphere.", "A hybrid's magnetic order is among a few collinear orders from r²SCAN's search.", "The starting structure is a calculated one from the Materials Project, with 4 atoms in the primitive cell.", "Each ground state has the lowest of a few collinear magnetic orders, which needn't be the real crystal's.", "A method without structure_from relaxed the crystal itself. Its time sums all of its runs on this crystal, with any search of magnetic orders. A method with structure_from starts from that ground state, whose runs its time leaves out, and so does one with relaxed_again_from, which then relaxes the crystal by its own method. Runs on elements and free atoms, which many crystals share, are mostly left out too. Machines differ, so like runs' times can differ severalfold. K-points are counted before symmetry."], "calculated": {"the local density approximation": [{"method": "LDA", "program": "our DFT code", "values": {"magnetic order": "none", "net spin moment": 0.0, "spin moment of Ni": 0.0}, "vCPU_hours": 0.12, "longest_run": "Our DFT code, LDA relaxation (4 atoms, 16×16×16 k-mesh, 4 steps): 11 s on 4 vCPUs (Intel Xeon)"}], "GGAs": [{"method": "AM05", "program": "VASP 6.6.1", "values": {"magnetic order": "none", "net spin moment": 0.0, "spin moment of Ni": 0.0}}, {"method": "BLYP", "program": "our DFT code", "values": {"magnetic order": "none", "net spin moment": 0.0, "spin moment of Ni": 0.0}, "vCPU_hours": 0.15, "longest_run": "Our DFT code, BLYP relaxation (4 atoms, 16×16×16 k-mesh, 4 steps): 13 s on 4 vCPUs (Intel Xeon)"}, {"method": "PBE", "program": "VASP 6.6.1", "values": {"magnetic order": "none", "net spin moment": 0.0, "spin moment of Ni": 0.0}}, {"method": "PBE", "program": "our DFT code", "values": {"magnetic order": "none", "net spin moment": 0.0, "spin moment of Ni": 0.0}, "vCPU_hours": 0.14, "longest_run": "Our DFT code, PBE single point (8 atoms, 432 k-points, spin-polarised, light settings): 11 s on 4 vCPUs (Intel Xeon)"}, {"method": "PBEsol", "program": "our DFT code", "values": {"magnetic order": "none", "net spin moment": 0.0, "spin moment of Ni": 0.0}, "vCPU_hours": 0.13, "longest_run": "Our DFT code, PBEsol single point (8 atoms, 432 k-points, spin-polarised, light settings): 12 s on 4 vCPUs (Intel Xeon)"}, {"method": "PBEsol", "program": "VASP 6.6.1", "values": {"magnetic order": "none", "net spin moment": 0.0, "spin moment of Ni": 0.0}}, {"method": "revPBE", "program": "our DFT code", "values": {"magnetic order": "none", "net spin moment": 0.0, "spin moment of Ni": 0.0}, "vCPU_hours": 0.14, "longest_run": "Our DFT code, revPBE single point (8 atoms, 432 k-points, spin-polarised, light settings): 12 s on 4 vCPUs (Intel Xeon)"}, {"method": "RPBE", "program": "our DFT code", "values": {"magnetic order": "none", "net spin moment": 0.0, "spin moment of Ni": 0.0}, "vCPU_hours": 0.17, "longest_run": "Our DFT code, RPBE single point (8 atoms, 432 k-points, spin-polarised, light settings): 14 s on 4 vCPUs (Intel Xeon)"}], "GGAs with dispersion forces": [{"method": "BEEF-vdW", "program": "VASP 6.6.1", "values": {"magnetic order": "none", "net spin moment": 0.0, "spin moment of Ni": 0.0}}, {"method": "optB86b-vdW", "program": "VASP 6.6.1", "values": {"magnetic order": "none", "net spin moment": 0.0, "spin moment of Ni": 0.0}}, {"method": "optB88-vdW", "program": "VASP 6.6.1", "values": {"magnetic order": "none", "net spin moment": 0.0, "spin moment of Ni": 0.0}}, {"method": "PBE+D3", "program": "our DFT code", "values": {"magnetic order": "none", "net spin moment": 0.0, "spin moment of Ni": 0.0}, "vCPU_hours": 0.12, "longest_run": "Our DFT code, PBE+D3 single point (8 atoms, 432 k-points, spin-polarised, light settings): 12 s on 4 vCPUs (Intel Xeon)"}, {"method": "rev-vdW-DF2", "program": "VASP 6.6.1", "values": {"magnetic order": "none", "net spin moment": 0.0, "spin moment of Ni": 0.0}}, {"method": "revPBE+D3", "program": "our DFT code", "values": {"magnetic order": "none", "net spin moment": 0.0, "spin moment of Ni": 0.0}, "vCPU_hours": 0.13, "longest_run": "Our DFT code, revPBE+D3 single point (8 atoms, 432 k-points, spin-polarised, light settings): 11 s on 4 vCPUs (Intel Xeon)"}, {"method": "rVV10", "program": "VASP 6.6.1", "values": {"magnetic order": "none", "net spin moment": 0.0, "spin moment of Ni": 0.0}}, {"method": "vdW-DF-cx", "program": "VASP 6.6.1", "values": {"magnetic order": "none", "net spin moment": 0.0, "spin moment of Ni": 0.0}}, {"method": "vdW-DF2", "program": "VASP 6.6.1", "values": {"magnetic order": "none", "net spin moment": 0.0, "spin moment of Ni": 0.0}}, {"method": "vdW-DF3-opt2", "program": "VASP 6.6.1", "values": {"magnetic order": "none", "net spin moment": 0.0, "spin moment of Ni": 0.0}}], "meta-GGAs": [{"method": "LAK", "program": "VASP 6.6.1", "qualified_as": {"net spin moment": "in its own antiferromagnetic order"}, "values": {"magnetic order": "antiferromagnetic", "net spin moment": 0.0, "spin moment of Ni": 0.57}}, {"method": "MS2", "program": "VASP 6.6.1", "qualified_as": {"magnetic order": "undecided", "net spin moment": "in its own antiferromagnetic order"}, "notes": ["In our tests on magnetic metals, MS2's runs in VASP on one structure settled in states up to 0.17 eV per atom apart."], "values": {"magnetic order": "antiferromagnetic", "net spin moment": 0.0, "spin moment of Ni": 0.34}}, {"method": "OFR2", "program": "VASP 6.6.1", "values": {"magnetic order": "none", "net spin moment": 0.0, "spin moment of Ni": 0.0}}, {"method": "revTPSS", "program": "VASP 6.6.1", "values": {"magnetic order": "none", "net spin moment": 0.0, "spin moment of Ni": 0.0}}, {"method": "r²SCAN", "program": "our DFT code", "values": {"magnetic order": "none", "net spin moment": 0.0, "spin moment of Ni": 0.0}, "vCPU_hours": 0.24, "longest_run": "Our DFT code, r²SCAN single point (8 atoms, 2,048 k-points, spin-polarised): 22 s on 4 vCPUs (AMD EPYC 9R45)"}, {"method": "r²SCAN", "program": "VASP 6.6.1", "values": {"magnetic order": "none", "net spin moment": 0.0, "spin moment of Ni": 0.0}}, {"method": "r²SCAN", "program": "ABINIT 10.8.3", "values": {"magnetic order": "none", "net spin moment": 0.0, "spin moment of Ni": 0.0}}, {"method": "r²SCAN+D3", "program": "our DFT code", "values": {"magnetic order": "none", "net spin moment": 0.0, "spin moment of Ni": 0.0}, "vCPU_hours": 0.32, "longest_run": "Our DFT code, r²SCAN+D3 single point (8 atoms, 432 k-points, spin-polarised, light settings): 22 s on 4 vCPUs (AMD EPYC)"}, {"method": "r²SCAN+D4", "program": "our DFT code", "values": {"magnetic order": "none", "net spin moment": 0.0, "spin moment of Ni": 0.0}, "vCPU_hours": 0.35, "longest_run": "Our DFT code, r²SCAN+D4 single point (8 atoms, 432 k-points, spin-polarised, light settings): 28 s on 4 vCPUs (Intel Xeon)"}, {"method": "r²SCAN+rVV10", "program": "our DFT code", "values": {"magnetic order": "none", "net spin moment": 0.0, "spin moment of Ni": 0.0}, "vCPU_hours": 0.39, "longest_run": "Our DFT code, r²SCAN+rVV10 single point (8 atoms, 432 k-points, spin-polarised, light settings): 31 s on 4 vCPUs (Intel Xeon)"}, {"method": "r²SCAN-L", "program": "VASP 6.6.1", "values": {"magnetic order": "none", "net spin moment": 0.0, "spin moment of Ni": 0.0}}], "hybrid functionals": [{"method": "B3LYP", "program": "our DFT code", "qualified_as": {"magnetic order": "its energy against the other sort of order wasn't established"}, "values": {"magnetic order": "ferromagnetic", "net spin moment": 0.6, "spin moment of Ni": 0.18}, "vCPU_hours": 2.1, "longest_run": "Our DFT code, B3LYP single point (4 atoms, 432 k-points, spin-polarised): 2.6 min on 16 vCPUs (AMD EPYC)"}, {"method": "HSE06", "program": "our DFT code", "qualified_as": {"magnetic order": "its energy against the other sort of order wasn't established"}, "values": {"magnetic order": "ferromagnetic", "net spin moment": 0.63, "spin moment of Ni": 0.21}, "vCPU_hours": 1.5, "longest_run": "Our DFT code, HSE06 relaxation (4 atoms, 432 k-points, spin-polarised, 3 steps): 1.9 min on 16 vCPUs (AMD EPYC)"}, {"method": "HSE06+D3", "program": "our DFT code", "qualified_as": {"magnetic order": "its energy against the other sort of order wasn't established"}, "values": {"magnetic order": "ferromagnetic", "net spin moment": 0.61, "spin moment of Ni": 0.2}, "vCPU_hours": 2.6, "longest_run": "Our DFT code, HSE06+D3 relaxation (4 atoms, 432 k-points, spin-polarised, 5 steps): 5.1 min on 16 vCPUs (Intel Xeon)"}, {"method": "HSEsol", "program": "our DFT code", "qualified_as": {"magnetic order": "its energy against the other sort of order wasn't established"}, "values": {"magnetic order": "ferromagnetic", "net spin moment": 0.61, "spin moment of Ni": 0.2}, "vCPU_hours": 2.4, "longest_run": "Our DFT code, HSEsol relaxation (4 atoms, 432 k-points, spin-polarised, 4 steps): 4.0 min on 16 vCPUs (Intel Xeon)"}, {"method": "PBE0", "program": "our DFT code", "qualified_as": {"magnetic order": "its energy against the other sort of order wasn't established"}, "values": {"magnetic order": "ferromagnetic", "net spin moment": 0.69, "spin moment of Ni": 0.23}, "vCPU_hours": 1.5, "longest_run": "Our DFT code, PBE0 single point (4 atoms, 432 k-points, spin-polarised): 1.8 min on 16 vCPUs (AMD EPYC)"}, {"method": "r²SCAN0", "program": "our DFT code", "qualified_as": {"magnetic order": "its energy against the other sort of order wasn't established"}, "values": {"magnetic order": "ferromagnetic", "net spin moment": 1.43, "spin moment of Ni": 0.62}, "vCPU_hours": 2.6, "longest_run": "Our DFT code, r²SCAN0 relaxation (4 atoms, 432 k-points, spin-polarised, 4 steps): 4.0 min on 16 vCPUs (Intel Xeon)"}, {"method": "r²SCANh", "program": "our DFT code", "qualified_as": {"magnetic order": "its energy against the other sort of order wasn't established"}, "values": {"magnetic order": "ferromagnetic", "net spin moment": 0.61, "spin moment of Ni": 0.21}, "vCPU_hours": 2.8, "longest_run": "Our DFT code, r²SCANh relaxation (4 atoms, 432 k-points, spin-polarised, 4 steps): 6.0 min on 16 vCPUs (Intel Xeon)"}]}, "without_a_value": [{"methods": ["SCAN in VASP"], "why": "Our set-up doesn't run it."}, {"methods": ["PBE+U in our DFT code"], "why": "Our set-up doesn't run it: PBE+U's Hubbard U and elements' energies were fitted to oxides, and don't hold in an alloy."}]}